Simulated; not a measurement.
{"formula": "Ta4Nb2Mo", "space_group": "P-1", "property": "Bader charges", "method": {"name": "r²SCAN, with Bader's analysis of the density", "program": "our DFT code", "known_error": "In our tests on over 100 crystals, our DFT code's and VASP's mean charges of an element differed by 0.01 e in the median, and by about 0.3 e at most, in perchlorates, where our DFT code's match a calculation with all the electrons."}, "notes": ["A Bader charge is not an oxidation state: in a salt it's usually smaller, and in an alloy it also counts how the atoms share the space.", "Our own script averages the atoms' charges, and gives any maximum of the density on a bond between two like atoms of a non-metal or metalloid to those atoms.", "Electrons between the atoms, as in an electride, count as an atom's unless the density has a maximum there.", "The values leave out spin–orbit coupling."], "values": {"mean_charges_e": {"Ta": 0.04, "Nb": 0.19, "Mo": -0.52}, "mean_basin_volumes_Å3": {"Ta": 17.9, "Nb": 16.8, "Mo": 18.4}}, "structure": {"cell": {"a": 2.868, "b": 7.072, "c": 7.144, "alpha": 118.25, "beta": 97.38, "gamma": 97.5}, "sites": [["Ta", "2i", 0.1304, 0.5778, 0.8612], ["Ta", "2i", 0.2809, 0.1403, 0.7169], ["Nb", "2i", 0.4479, 0.7141, 0.5732], ["Mo", "1a", 0, 0, 0]], "relaxed_in": "r²SCAN", "starting_structure": "a calculated one from the Alexandria database"}, "ground_state": {"method": "r²SCAN", "program": "our DFT code", "energy_above_hull_meV_per_atom": 38, "magnetic_order": "none"}, "run_times": {"this_property": ["Our DFT code, r²SCAN single point with Bader charges (7 atoms, 833 k-points): 23 s on 16 vCPUs (Intel Xeon)."]}}